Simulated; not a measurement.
{"formula": "Cu2InAlS4", "space_group": "I-42m", "property": "point defect", "of": {"defect": "N on S's site"}, "method": {"name": "HSE06 supercell at one k-point, with the atoms held where r²SCAN left them after a search in PBEsol, and corrected for its size", "program": "VASP 6.6.1, with our DFT code for the band gap and the permittivities, and pydefect 0.10.1 for the correction", "known_error": "Only two deep acceptors' levels were checked, which were 0.06 and 0.13 eV deeper than measured; it binds localised holes less deeply than our study in r²SCAN, by up to 2 eV in the widest gaps."}, "notes": ["Charges from +1 to −1 were calculated, in a supercell of 48 atoms whose images lie 10.1 Å apart. There, at one mean-value k-point, away from Γ, VASP relaxed six defect structures with PBEsol, and then, with r²SCAN, the best at each charge that the defect held. A relaxation stops, often at its first step in the second functional, once it is predicted to gain under 4 meV more in the first or 8 meV in the second, and that gain is counted. One that runs out of steps may have up to 50 meV left. The size correction (after Kumagai and Oba) uses a static permittivity of 8.7 to 9.8 by axis.", "Only the nearest neighbours are listed, so longer bonds may be left out.", "The remaining notes are on the crystal's structure and ground state.", "r²SCAN puts Cu's and Ag's filled d levels too high, so such a compound's gap is typically 0.6 to 1.1 eV too narrow, and can close."], "structure": {"cell": {"a": 5.416, "c": 10.739}, "sites": [["Cu", "4d", 0, 0.5, 0.25], ["In", "2a", 0, 0, 0], ["Al", "2b", 0, 0, 0.5], ["S", "8i", 0.2325, 0.2325, 0.3689]], "relaxed_in": "r²SCAN", "starting_structure": "a calculated one from the Alexandria database"}, "values": {"host_band_gap_eV": 1.76, "stable_charges": [0, -1], "further_charges_may_be_stable": true, "transition_levels": [{"charges": "0/-1", "above_valence_band_eV": 0.64, "below_conduction_band_eV": 1.12}]}, "ground_state": {"method": "r²SCAN", "program": "our DFT code", "energy_above_hull_meV_per_atom": 4, "magnetic_order": "none"}, "notes_on_the_results": {"notes": ["VASP then ran HSE06 on three of the defect's structures and on the perfect cell, with the atoms held. Those are the states that were stable in r²SCAN or might become so, and the hybrid hasn't tested any other charge. The valence-band top is the perfect cell's highest level, moved by r²SCAN's step from its k-point to the true top, and the gap of 1.8 eV is HSE06's by our DFT code.", "As the Fermi level rises through the gap, the defect's charge goes from 0 to −1. (0/−1) lies 0.64 eV above the valence-band top and 1.12 eV below the conduction-band bottom. No positive state was found to be stable in the gap (but no starting structure put a second hole into the first one's distortion).", "Counting from the valence-band top, the study from r²SCAN's energies, in the same gap, has (0/−1) at 0.67 eV. That study's energy at a charge of 0 isn't plain r²SCAN's, whose self-interaction tends to spread a carrier. The trapped hole's energy is taken from its orbital, as calculated in the same structure without that carrier.", "At a charge of −1, it has 1 Al at 1.82 Å, 2 Cu at 1.98 Å and 1 In at 2.12 Å, where S had 1 Al at 2.27 Å, 2 Cu at 2.31 Å and 1 In at 2.49 Å. At a charge of 0, with one unpaired electron and 74% of the atoms' spin on two Cu and one N, it has 1 Al at 1.85 Å, 2 Cu at 1.96 Å and 1 In at 2.14 Å, where S had 1 Al at 2.27 Å, 2 Cu at 2.31 Å and 1 In at 2.49 Å.", "With self-interaction taken out, the study in r²SCAN traps a hole 0.67 eV from the valence-band top, at a charge of 0. Methods can differ by half an eV or more on such a carrier, even on one structure."]}, "run_times": {"this_property": ["Our DFT code, r²SCAN single point (8 atoms, 75 k-points): 8 s on 4 vCPUs (AMD EPYC).", "Our DFT code, HSE06 single point with band energies (8 atoms, 5×5×5 k-mesh, bands at 1 k-point): 44 s on 16 vCPUs (AMD EPYC).", "Our DFT code, r²SCAN single point with band energies (8 atoms, 147 k-points, bands at 4 k-points): 9 s on 4 vCPUs (AMD EPYC).", "Our DFT code, r²SCAN DFPT Γ-point phonons, permittivity and Born charges with their ground state (8 atoms, 147 k-points, 9×9×9 k-mesh for the density and further k-points of its own for the field's response): 49 s on 16 vCPUs (AMD EPYC).", "pydefect, finite-size charge corrections, 10 runs: 2 s each on 4 vCPUs, summing to 20 s.", "Its runs, timed or not, include those on the perfect crystal, and the semilocal search for the defect's structures."]}}